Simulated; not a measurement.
{"formula": "FePt8Cu2", "space_group": "C2/m", "property": "plasma frequency and Fermi velocity", "method": {"name": "r²SCAN", "program": "The DFT code and BoltzTraP2 26.3.1", "known_error": "In our tests on 28 metals, its plasma frequencies missed the measured ones by 13% in the median and were mostly too high, most of all in the magnets Fe and FeSn, at 1.7 and 2.6 times the measured."}, "notes": ["BoltzTraP2 interpolated the bands from 12332 irreducible k-points. The sums over the Fermi surface are at 300 K, without spin–orbit coupling. The plasma frequency is Drude's, unscreened. All electrons are taken to have one mean free path λ, which isn't calculated. Correlations that make electrons heavier are left out.", "These are the figures of the magnetic order that is given, and can change much with that order.", "The remaining notes are on the crystal's structure and ground state.", "r²SCAN puts the magnetic metals Cr, Fe and Co too low in energy beside many of their compounds, so one that has been made can seem unstable, most of all where that element is among its competing phases.", "r²SCAN can give a metal moments that are too large, or that the real one lacks, and can choose the wrong order."], "structure": {"cell": {"a": 13.874, "b": 3.896, "c": 6.122, "beta": 105.86}, "sites": [["Fe", "2a", 0, 0, 0], ["Pt", "4i", 0.095, 0, 0.4473], ["Pt", "4i", 0.181, 0, 0.9152], ["Pt", "4i", 0.3631, 0, 0.815], ["Pt", "4i", 0.453, 0, 0.2728], ["Cu", "4i", 0.2736, 0, 0.3664]], "relaxed_in": "r²SCAN", "starting_structure": "a calculated one from the Alexandria database"}, "values": {"plasma_frequency_eV": 2.48, "rms_fermi_velocity_1e5_m_per_s": 2.09, "resistivity_times_mean_free_path_1e-16_ohm_m2": 19.2, "lowest_plasma_frequency_eV": 2.44, "highest_plasma_frequency_eV": 2.53, "resistivity_times_mean_free_path_along_best_axis_1e-16_ohm_m2": 17.0, "resistivity_times_mean_free_path_along_worst_axis_1e-16_ohm_m2": 21.5}, "ground_state": {"method": "r²SCAN", "program": "dft", "energy_above_hull_meV_per_atom": 35, "magnetic_order": "antiferromagnetic"}, "notes_on_the_results": {"notes": ["The plasma frequency is 2.53 eV at 18° from [101], 2.47 along b and 2.44 at 25° from [10−1], with a root mean square of 2.48. On their own k-mesh, these sums have 0.78 states per eV and atom at the Fermi level.", "The resistivity times λ is 17.0 × 10⁻¹⁶ Ω m² along b, 19.7 at 26° from [101] and 21.5 at 18° from [10−1], with a harmonic mean of 19.2."]}, "run_times": {"this_property": ["r²SCAN single point with band energies, 89 runs (22 atoms, 320 k-points, spin-polarised): from 96 s (bands at 246 k-points) to 3.3 min (bands at 247 k-points) on 16 vCPUs, summing to 3.4 h.", "BoltzTraP2, band interpolation and Boltzmann transport, 4 runs (22 atoms, 30 bands): from 5 s (64 irreducible k-points) to 16 s (1,487 irreducible k-points) on 4 vCPUs (AMD EPYC), summing to 32 s.", "BoltzTraP2, band interpolation and Boltzmann transport, 2 runs (22 atoms, 30 bands): 62 s (4,598 irreducible k-points) and 7.9 min (12,332 irreducible k-points) on 32 vCPUs (AMD EPYC).", "Together these used 59 vCPU-hours."]}}